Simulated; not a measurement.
{"formula": "InCr2VO6", "space_group": "R3", "property": "band gap and magnetic moments under pressure", "method": {"name": "r²SCAN+U (U = 1 eV on Cr and 1 eV on V), from cells of slightly less and more volume with the shape and atoms relaxed, at 0 K", "program": "dft", "known_error": "In our tests of r²SCAN on nine mostly stiff crystals without moments, the gap's dE/d ln V was on average 1.0 eV from the measured one and its dE/dP 7 meV per GPa, though a soft crystal's error per GPa can be many times that, and those tests say nothing of a magnet's slopes."}, "notes": ["The remaining notes are on the crystal's structure and ground state.", "In our tests on oxides, the gap in r²SCAN with a U missed measured ones by 0.5 eV on average, and was about as often too wide as too narrow.", "r²SCAN+U can choose the wrong magnetic order, or give one to a crystal that really has none."], "caution": "Some of these results are doubtful; see the notes after them.", "values": {"gap_slope_with_pressure_meV_per_GPa": -3.0, "gap_slope_with_log_volume_eV": 0.63, "least_direct_gap_slope_with_log_volume_eV": 0.51, "log_moment_slope_with_log_volume": 0.23, "hydrostatic_bulk_modulus_GPa": 212}, "structure": {"cell": {"a": 5.143, "c": 13.78}, "sites": [["In", "3a", 0, 0, 0], ["Cr", "3a", 0, 0, 0.2084], ["Cr", "3a", 0, 0, 0.7143], ["V", "3a", 0, 0, 0.5104], ["O", "9b", 0.0306, 0.3488, 0.7843], ["O", "9b", 0.0584, 0.6983, 0.2796]], "relaxed_in": "r²SCAN+U (U = 1 eV on Cr and 1 eV on V)", "starting_structure": "a calculated one from the Alexandria database"}, "ground_state": {"method": "r²SCAN+U", "program": "dft", "energy_above_hull_meV_per_atom": 40, "band_gap_eV": 1.7, "magnetic_order": "antiferromagnetic"}, "notes_on_the_results": {"notes": ["With 2% less and more volume (steps of 0.02 in ln V), and the shape and atoms relaxed, in the same magnetic order, the pressure changes by +4.42 and −4.07 GPa, which is a bulk modulus of 212 GPa. Each 1% of volume changes a by 0.28% and c by 0.44%.", "The r²SCAN+U gap changes by −13 meV when squeezed and by +12 meV when stretched, so dE/d ln V is 0.63 eV and dE/dP is −3.0 meV per GPa.", "The least direct gap changes by −10 meV when squeezed and by +10 meV when stretched, so its dE/d ln V is 0.51 eV and its dE/dP is −2.4 meV per GPa.", "The integral of the spin density's size, which is 0.81 μB per atom, changes by −0.45% when squeezed and by +0.46% when stretched, so d ln m/d ln V is 0.23.", "A slope of under 1 eV in the volume is within the method's error, so even its sign is unsure."]}, "run_times": {"this_property": ["r²SCAN+U relaxation in a fixed cell, 5 runs (20 atoms, 242 k-points, spin-polarised): from 29 s (2 steps) to 48 s (4 steps) on 16 vCPUs (AMD EPYC), summing to 3.1 min.", "r²SCAN+U single point with band energies, 3 runs (20 atoms, 242 k-points, bands at 33 k-points, spin-polarised): 21 to 28 s each on 16 vCPUs (AMD EPYC), summing to 72 s.", "Together these used 69 vCPU-minutes."]}}